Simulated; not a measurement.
{"formula": "Hf3NiSb7", "space_group": "Pnma", "property": "orbital make-up of the electronic states", "method": {"name": "r²SCAN, with Löwdin's projections of the states", "program": "our DFT code", "known_error": "In our tests on 61 crystals, our DFT code and VASP agreed within 0.05 eV on a centre and 1 point on a share nine times in ten, but another choice of orbitals often changes a share by 10 to 60% of itself, and typically moves a centre by 0.1 eV, or by 0.3 for an early metal's d and 0.7 for a metal's p."}, "notes": ["Our DFT code projects the states on free atoms' orbitals, made orthogonal by Löwdin's method, and our own script averages over energy, so counts and shares are approximate.", "A shell's centre is the mean energy of the middle 80% of its filled states, over all its element's atoms, and its marks are the means around their 10% and 90% points. Its count includes its share of the bonds, so a formally empty shell has one too.", "Energies are from the Fermi level, and states are counted down to −12 eV, or −17 for Hf 5d, Sb 5s and Sb 5p. A shell may have gaps between its marks, so its centre is a mean and needn't be a level. Weight in a distant band can pull a mark far out, and the centre too.", "Densities of states are of both spins, and are converged to about 5%, except beside narrow peaks and in dips. Those at the Fermi level are averaged over about 0.1 eV, so beside a steep edge they take in its tail.", "The rest of the states lies in shells that aren't named, such as most elements' outer s, or in no orbital, as between the atoms. Most metals' empty p shells aren't projected on, so their neighbours' counts and shares take in part of that weight.", "These states are calculated without spin–orbit coupling, which would split Hf 5d and Sb 5p."], "values": {"filled_shells": {"Hf 5d": {"electrons_per_atom": 3.2, "centre_eV": -2.64, "lower_mark_eV": -8.0, "upper_mark_eV": -0.6}, "Ni 3d": {"electrons_per_atom": 8.9, "centre_eV": -2.25, "lower_mark_eV": -3.6, "upper_mark_eV": -1.3}, "Sb 5s": {"electrons_per_atom": 1.6, "centre_eV": -9.61, "lower_mark_eV": -11.8, "upper_mark_eV": -4.9}, "Sb 5p": {"electrons_per_atom": 3.4, "centre_eV": -3.35, "lower_mark_eV": -7.0, "upper_mark_eV": -1.0}}, "states_at_the_fermi_level_per_eV_per_atom": 0.27, "mean_states_per_eV_per_atom_in_ranges_from_the_fermi_level": {"−1.5 to 0 eV": 0.54, "−0.3 to 0 eV": 0.33, "0 to 0.3 eV": 0.22, "0 to 1.5 eV": 0.37}, "shares_at_the_fermi_level_percent": {"Sb 5p": 43, "Hf 5d": 41, "Ni 3d": 7, "Sb 5s": 4, "the rest": 6}, "states_at_the_fermi_level_per_eV_per_atom_of_its_element": {"Hf 5d": 0.4, "Ni 3d": 0.2, "Sb 5s": 0.018, "Sb 5p": 0.18}}, "structure": {"cell": {"a": 17.421, "b": 3.942, "c": 14.437}, "sites": [["Hf", "4c", 0.1073, 0.25, 0.0894], ["Hf", "4c", 0.1294, 0.25, 0.5294], ["Hf", "4c", 0.1527, 0.25, 0.8094], ["Ni", "4c", 0.062, 0.25, 0.3114], ["Sb", "4c", 0.2103, 0.25, 0.3148], ["Sb", "4c", 0.2525, 0.25, 0.978], ["Sb", "4c", 0.2722, 0.25, 0.6456], ["Sb", "4c", 0.4081, 0.25, 0.1749], ["Sb", "4c", 0.4291, 0.25, 0.4397], ["Sb", "4c", 0.4623, 0.25, 0.9232], ["Sb", "4c", 0.4777, 0.25, 0.7029]], "relaxed_in": "r²SCAN", "starting_structure": "a calculated one from the Materials Project"}, "ground_state": {"method": "r²SCAN", "program": "our DFT code", "energy_above_hull_meV_per_atom": 28, "magnetic_order": "none"}, "notes_on_the_results": {"notes": ["Within 1.5 eV of the Fermi level the density of states, per eV and atom and averaged over about 0.1 eV, is highest (0.96) at the lower end of that range. Within 1.5 eV of the Fermi level it is lowest (0.20) at +0.20 eV."]}, "run_times": {"this_property": ["Our DFT code, r²SCAN single point with density of states (44 atoms, 81 k-points, 340-point k-mesh for the density of states): 20 min on 16 vCPUs (Intel Xeon)."]}}